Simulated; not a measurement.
{"formula": "KBi2", "space_group": "Fd-3m", "property": "relaxed structure and formation energy", "method": {"name": "r²SCAN+rVV10", "program": "our DFT code", "known_error": "On compounds with a large volume per atom in our tests, it missed measured formation enthalpies by 0.06 eV per atom and volumes by 1.7% on average. Its competing phases and elements may have used one too. Put on one zero, their energies agreed within 0.13 meV per atom in nine of ten, but about one magnetic run in fifty ended in another state."}, "notes": ["A learned potential took the relaxation's first steps, and DFT finished it. No distortion of lower symmetry was looked for, except any that an order of spins or orbitals brings, so the crystal may be unstable against one.", "The hull is built from a list of measured and predicted phases of these elements, in the same method. Most of those were relaxed by a learned potential and then loosely by DFT, which in a few left the potential's cell as it was.", "Without spin–orbit coupling, which lowers free atoms of Tl, Pb, Bi and Po, the cohesive energy is too high.", "The states at the Fermi level are averaged over about 0.1 eV.", "The formation energy is relative to bcc K and rhombohedral Bi."], "caution": "Some of these results are doubtful; see the notes after them.", "values": {"formation_energy_eV_per_atom": -0.359, "energy_above_hull_meV_per_atom": 0, "cohesive_energy_eV_per_atom": 2.36, "band_gap_eV": 0.0, "states_at_fermi_level_per_eV_per_atom": 0.38, "unenhanced_sommerfeld_coefficient_mJ_per_K2_per_mol_of_atoms": 0.9, "density_g_per_cm3": 7.17, "volume_Å3_per_atom": 35.26, "magnetic_order": "none", "formation_energy_with_spin_orbit_eV_per_atom": -0.379, "band_gap_with_spin_orbit_eV": 0.0, "states_at_fermi_level_with_spin_orbit_per_eV_per_atom": 0.35, "dimensions_of_bonding": 3, "is_polar": false, "nearest_neighbours_Å": {"Bi–Bi": 3.34, "K–Bi": 3.92}, "neighbours": {"K": "12 Bi at 3.92 Å and 4 K at 4.10 Å", "Bi": "6 Bi at 3.34 Å and 6 K at 3.92 Å"}, "lowest_mixture_of_other_formulas": null, "energy_above_that_mixture_meV_per_atom": null}, "structure": {"origin_choice": 2, "cell": {"a": 9.459}, "sites": [["K", "8a", 0.125, 0.125, 0.125], ["Bi", "16d", 0.5, 0.5, 0.5]], "relaxed_in": "r²SCAN+rVV10", "before_relaxation": {"source": "a calculated one from the Materials Project", "space_group": "Fd-3m", "origin_choice": 2, "cell": {"a": 9.498}, "sites": [["K", "8a", 0.125, 0.125, 0.125], ["Bi", "16d", 0.5, 0.5, 0.5]]}}, "measured": ["The measured melting point is 838 ± 10 K, from an assessed phase diagram (assessed by the Alloy Phase Diagram Program).", "The measured electron–phonon coupling is 0.774, by McMillan's formula from the critical temperature, on a single crystal (Sun et al., arXiv:1511.03119, 2015).", "The measured superconducting critical temperature is 3.57 K, by heat capacity, on a single crystal (Sun et al., arXiv:1511.03119, 2015)."], "notes_on_the_results": {"notes": ["The values with spin–orbit coupling rest on a further run, with no atom moved. All the others leave it out. In our tests on six compounds, our DFT code and VASP differed by 0.01 eV per atom on average in the coupling's effect on the formation energy. The coupling's change in the states at the Fermi level is only rough, above all near a band's edge, since its tetrahedra aren't corrected for the bands' curvature.", "Spin–orbit coupling's change in the crystal's energy is from a second pair of runs, with it and without it, on a k-mesh about twice as fine as usual for those. On the usual one, the run without it missed the ground state's energy by 64 meV per atom, and on the finer one by 1. The coupling's change in the formation energy differs by 39 meV per atom between the two meshes, and no finer one was tried. Its other changes are from the first pair.", "Learned potentials relaxed some other structures of this formula and put them higher, and DFT didn't calculate them, so one may still be lower. The nearest is in space group C2/m, and is estimated to lie about 50 meV per atom higher.", "The relaxed crystal is itself among the listed phases, one from the Materials Project, and the Materials Project or the COD lists a sample in its space group.", "No moments survive from a start with parallel spins. The first, coarse run had moments, which died in the relaxation."]}, "run_times": {"relaxation_and_ground_state": ["Our DFT code, r²SCAN+rVV10 single point, 4 runs (6 atoms): from 7 s (432 k-points) to 9 s (4×4×4 k-mesh, spin-polarised) on 4 vCPUs (AMD EPYC), summing to 31 s.", "Our DFT code, r²SCAN+rVV10 relaxation, 3 runs (6 atoms): from 5 s (6×6×6 k-mesh, spin-polarised, 4 steps) to 6 s (6×6×6 k-mesh, spin-polarised, 5 steps) on 16 vCPUs (AMD EPYC), summing to 16 s.", "Our DFT code, r²SCAN+rVV10 single point with band energies, 2 runs (6 atoms, bands at 45 k-points): 10 s (6×6×6 k-mesh) and 10 s (432 k-points) on 4 vCPUs (AMD EPYC).", "Our DFT code, r²SCAN+rVV10 single point with density of states (6 atoms, 5×5×5 k-mesh, 10×10×10 k-mesh for the density of states): 8 s on 4 vCPUs (AMD EPYC).", "Our DFT code, r²SCAN+rVV10+SOC single point with density of states (6 atoms, 5×5×5 k-mesh, 10×10×10 k-mesh for the density of states): 8 s on 16 vCPUs (AMD EPYC).", "Our DFT code, r²SCAN+rVV10 single point with density of states (6 atoms, 9×9×9 k-mesh): 20 s on 4 vCPUs (Intel Xeon).", "Our DFT code, r²SCAN+rVV10+SOC single point with density of states (6 atoms, 9×9×9 k-mesh): 2.6 min on 4 vCPUs (Intel Xeon).", "Together these used 22 vCPU-minutes."]}}